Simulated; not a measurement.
{"formula": "Sc6Rh5Pt", "space_group": "Cmmm", "property": "Bader charges", "method": {"name": "r²SCAN, with Bader's analysis of the density", "program": "our DFT code", "known_error": "In our tests on over 100 crystals, our DFT code's and VASP's mean charges of an element differed by 0.01 e in the median, and by about 0.3 e at most, in perchlorates, where our DFT code's match a calculation with all the electrons."}, "notes": ["Sites are numbered by element in the order of the structure's list, and are given only where an element's atoms differ by 0.05 e or more.", "A Bader charge is not an oxidation state: in a salt it's usually smaller, and in an alloy it also counts how the atoms share the space.", "Our own script averages the atoms' charges, and gives any maximum of the density on a bond between two like atoms of a non-metal or metalloid to those atoms.", "Electrons between the atoms, as in an electride, count as an atom's unless the density has a maximum there.", "The values leave out spin–orbit coupling."], "structure": {"cell": {"a": 4.558, "b": 13.669, "c": 6.449}, "sites": [["Sc", "4k", 0, 0, 0.2475], ["Sc", "8n", 0, 0.3322, 0.2492], ["Rh", "2b", 0.5, 0, 0], ["Rh", "4i", 0, 0.1663, 0], ["Rh", "4j", 0, 0.1672, 0.5], ["Pt", "2c", 0.5, 0, 0.5]], "relaxed_in": "r²SCAN", "starting_structure": "a calculated one from the Alexandria database"}, "values": {"mean_charges_e": {"Sc": 1.59, "Rh": -1.54, "Pt": -1.85}, "charges_of_unlike_sites_e": {"Rh1": -1.5, "Rh2": -1.61, "Rh3": -1.49}, "mean_basin_volumes_Å3": {"Sc": 10.1, "Rh": 23.0, "Pt": 25.3}}, "ground_state": {"method": "r²SCAN", "program": "our DFT code", "energy_above_hull_meV_per_atom": 8, "magnetic_order": "none"}, "run_times": {"this_property": ["Our DFT code, r²SCAN single point with Bader charges (12 atoms, 432 k-points): 44 s on 4 vCPUs (AMD EPYC)."]}}